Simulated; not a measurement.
{"formula": "CoNb2Se4S2", "space_group": "C2/m", "property": "relaxed structure and formation energy", "method": {"name": "r²SCAN+rVV10", "program": "dft", "known_error": "On layered crystals in our tests, it missed measured formation enthalpies by 0.08 eV per atom and volumes by 1.9% on average. Its competing phases and elements may have used any of our builds. Put on one zero, their energies agreed within 0.13 meV per atom in nine of ten, but about one magnetic run in fifty ended in another state."}, "notes": ["The hull is built from a list of measured and predicted phases of these elements, in the same method. Most of those were relaxed by a learned potential and then loosely by DFT, which in a few left the potential's cell as it was.", "In our tests the cohesive energies of 22 transition metals missed by 0.4 eV per atom on average, and a compound carries its elements' errors in proportion.", "The states at the Fermi level are averaged over about 0.1 eV.", "A label such as Se1 counts that element's sites, in the structure's order.", "Our list of phases has no other structure of this formula, so none was compared.", "Without a U, r²SCAN+rVV10 can turn an insulating sulfide or selenide with moments into a metal, as r²SCAN did GaV₄S₈ in our tests, though most such metals had no gap in HSE06 either.", "r²SCAN+rVV10 can give a metal moments that are too large, or that the real one lacks, and can choose the wrong order."], "caution": "Some of these results are doubtful; see the notes after them.", "structure": {"cell": {"a": 12.403, "b": 3.331, "c": 10.046, "beta": 116.2}, "sites": [["Co", "2a", 0, 0, 0], ["Nb", "4i", 0.327, 0, 0.7187], ["Se", "4i", 0.0042, 0, 0.7701], ["Se", "4i", 0.3415, 0, 0.4557], ["S", "4i", 0.1964, 0, 0.1145]], "relaxed_in": "r²SCAN+rVV10", "before_relaxation": {"source": "a calculated one from the Open Quantum Materials Database", "space_group": "C2/m", "cell": {"a": 13.065, "b": 3.313, "c": 10.557, "beta": 120.37}, "sites": [["Co", "2a", 0, 0, 0], ["Nb", "4i", 0.3281, 0, 0.7185], ["Se", "4i", 0.004, 0, 0.7813], ["Se", "4i", 0.34, 0, 0.4661], ["S", "4i", 0.195, 0, 0.1242]]}}, "values": {"formation_energy_eV_per_atom": -0.809, "energy_above_hull_meV_per_atom": 76, "cohesive_energy_eV_per_atom": 4.75, "band_gap_eV": 0.0, "states_at_fermi_level_per_eV_per_atom": 0.11, "unenhanced_sommerfeld_coefficient_mJ_per_K2_per_mol_of_atoms": 0.27, "density_g_per_cm3": 5.57, "volume_Å3_per_atom": 20.69, "magnetic_order": "antiferromagnetic", "kind_of_order_is_decided_in_this_method": false, "net_moment_μB_per_formula_unit": 0.0, "dimensions_of_bonding": 2, "is_polar": false, "nearest_neighbours_Å": {"Co–S": 2.19, "Co–Se": 2.33, "Nb–S": 2.47, "Nb–Se": 2.62}, "neighbours": {"Co": "2 S at 2.19 Å, 2 Se at 2.33 Å and 4 Nb at 3.16 Å [CoS₂Se₂ square]", "Nb": "2 S at 2.47 Å, 5 Se (2 at 2.62, 2 at 2.64 and 1 at 2.73 Å) and 2 Co at 3.16 Å", "Se1": "1 Co at 2.33 Å and 2 Nb at 2.62 Å", "Se2": "3 Nb (2 at 2.64 and 1 at 2.73 Å)", "S": "1 Co at 2.19 Å and 2 Nb at 2.47 Å"}, "shortest_distances_of_other_pairs_Å": {"Co–Co": 3.33, "Nb–Nb": 3.33}, "lowest_mixture_of_other_formulas": [{"formula": "CoNb3S6", "space_group": "P6_322", "share_of_atoms": 0.37, "formation_energy_eV_per_atom": -1.227, "structure_is_from": "the Materials Project"}, {"formula": "NbSe3", "space_group": "P2_1/m", "share_of_atoms": 0.296, "formation_energy_eV_per_atom": -0.801, "structure_is_from": "the Materials Project"}, {"formula": "CoSe2", "space_group": "Pnnm", "share_of_atoms": 0.222, "formation_energy_eV_per_atom": -0.363, "structure_is_from": "the Materials Project"}, {"formula": "NbSe2", "space_group": "P6_3/mmc", "share_of_atoms": 0.111, "formation_energy_eV_per_atom": -1.009, "structure_is_from": "the Materials Project"}], "energy_above_that_mixture_meV_per_atom": 76}, "notes_on_the_results": {"notes": ["DFT reaches this structure both by itself and after a learned potential has taken the relaxation's first steps. No distortion of lower symmetry was looked for, except any that an order of spins or orbitals brings, so the crystal may be unstable against one.", "Through its 2 Se and 2 S, Co shares edges with 4 Nb. Through its 5 Se and 2 S, Nb shares faces with 2 Nb, and edges with 2 Co and 2 Nb.", "The strongest bonds, judged by their lengths, form layers, and the shortest contact between those is S–S at 3.54 Å.", "The formation energy is relative to ferromagnetic fcc Co (lower in r²SCAN+rVV10 than its usual form), bcc Nb, trigonal Se and orthorhombic S₈.", "The magnetic order is undecided, since the lowest states are too close to rank with confidence.", "Its electrons could fill whole bands, but these overlap the next by at least 0.91 eV."]}, "run_times": {"relaxation_and_ground_state": ["The learned potential PET-OMat, first guess at the structure, which DFT may not use (9 atoms): 11 s on 4 vCPUs (AMD EPYC).", "r²SCAN+rVV10 single point, 2 runs (9 atoms, 54 k-points, spin-polarised): 20 to 22 s each on 4 vCPUs (AMD EPYC).", "r²SCAN+rVV10 single point, 26 runs (light settings): from 7 s (9 atoms, 288 k-points) to 2.0 min (36 atoms, 72 k-points, spin-polarised) on 16 vCPUs, summing to 13 min.", "r²SCAN+rVV10 relaxation, 9 runs (spin-polarised): from 12 s (9 atoms, 108 k-points, 2 steps) to 52 s (18 atoms, 135 k-points, 9 steps) on 16 vCPUs (AMD EPYC), summing to 4.7 min.", "r²SCAN+rVV10 single point with band energies (18 atoms, 270 k-points, bands at 180 k-points, spin-polarised): 85 s on 16 vCPUs (AMD EPYC).", "Together these used 5.1 vCPU-hours."]}}